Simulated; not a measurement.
{"formula": "Fe2Ir", "space_group": "Cmcm", "property": "optical response and colour of a metal", "method": {"name": "r²SCAN", "program": "dft", "known_error": "In our tests on 21 metals, its reflectance near 633 nm missed the measured one by 4 percentage points in the median, but by 19 to 28 in copper, TiN and AuAl₂, and in an earlier test by 38 in VN."}, "notes": ["The spectrum is that of independent particles, without local fields or spin–orbit coupling. The free electrons' damping isn't calculated, but taken as 0.1 eV. The transitions between bands are smeared by 0.1 eV, and their lifetimes, which would smooth peaks and dips, are left out.", "A reflectance is a flat surface's at normal incidence, and the colour is that of its mirror reflection in daylight. They and ε are means over polarisations. The film is free-standing and has that mean ε, and the sunlight is AM1.5G. The sphere is far smaller than the wavelength, and a value for a range is a mean over photon energy. The dip is the lowest clear local minimum from 390 to 750 nm, and its place is only rough.", "These are the figures of the magnetic order that is given, and can change much with that order. The plasma energy and colour can be far off if the moments are false.", "The lowest plasmon is taken as the first energy at which ε₁ rises through zero with an ε₂ under 2, or under 5 if that zero is sharp. The strongest peak of energy loss can lie far higher. Over 8 eV ε₁ often grazes zero, so the plasmon can be many eV wide, and another zero could have counted. Its energy hasn't been tested against measurement.", "The remaining notes are on the crystal's structure and ground state.", "r²SCAN puts the magnetic metals Cr, Fe and Co too low in energy beside many of their compounds, so one that has been made can seem unstable, most of all where that element is among its competing phases.", "The magnetic orders were compared without spin–orbit coupling, which is strong on Ir, and can change which is lowest.", "r²SCAN can give a metal moments that are too large, or that the real one lacks, and can choose the wrong order."], "caution": "The crystal's structure or ground state is in some doubt; see the notes after the results.", "structure": {"cell": {"a": 2.935, "b": 12.647, "c": 4.215}, "sites": [["Fe", "4c", 0, 0.0874, 0.25], ["Fe", "4c", 0, 0.7486, 0.25], ["Ir", "4c", 0, 0.4161, 0.25]], "relaxed_in": "r²SCAN", "starting_structure": "a calculated one from the Alexandria database"}, "values": {"unscreened_plasma_energy_of_free_electrons_eV": 5.33, "least_unscreened_plasma_energy_over_polarisations_eV": 5.05, "polarisation_of_plasmon_and_onset": "none, as they are those of the mean ε", "lowest_plasmon_eV": 22.95, "interband_onset_eV": null, "reflectance_percent": {"450 nm": 51, "550 nm": 52, "633 nm": 55, "650 nm": 55}, "permittivity_at_633_nm": {"ε1": 0.37, "ε2": 21}, "dip_in_reflectance": {"wavelength_nm": 480, "reflectance_percent": 50}, "interband_ε2": {"0.5 eV": 56, "0.75 eV": 38, "1 eV": 30, "1.25 eV": 25, "1.5 eV": 25, "2 eV": 21, "3 eV": 20, "5 eV": 9.0}, "colour_CIELAB": {"L*": 77, "a*": 2, "b*": 1, "C*": 2}, "sunlight_absorbed_by_an_opaque_piece_percent": 41, "daylight_through_a_10_nm_film_percent": 22, "width_of_hyperbolic_range_eV": 0.0, "absorption_of_a_small_sphere_in_water_um2_per_um3": {"400 to 700 nm": 12, "700 to 1350 nm": 5.3}, "mean_interband_ε2_from_800_to_2500_nm": 33}, "ground_state": {"method": "r²SCAN", "program": "dft", "energy_above_hull_meV_per_atom": 20, "magnetic_order": "ferromagnetic"}, "notes_on_the_results": {"notes": ["The free electrons' plasma energy is 5.33 eV (5.4 along a, 5.1 along b and 5.5 along c). The mean ε₁ first rises through zero at 1.46 eV, but with an ε₂ of 26 that is too damped to count as a plasmon. The lowest zero that is sharp, or has little loss, is the plasmon at 22.95 eV.", "The mean ε₂ of the transitions between bands is already over 1 at 0.3 eV, the lowest energy that is looked at, so no onset is given. A clear window, in which it stays under 1 just above the plasmon, is looked for only where the plasmon lies under 5 eV.", "At 633 nm, by axis, ε is 0.65 + 22i along a, −0.68 + 21i along b and 1.1 + 21i along c.", "The absorption of a small sphere of it in water has no strong, clear peak between 0.5 and 5 eV, but rises to 59 μm² per μm³ by 5 eV. The sphere's plasmon needs ε₁ near −3.5 and a small ε₂.", "From 1.24 eV to 2.08 eV, ε₁ is negative for one polarisation and positive for another, and that is the widest of several such stretches. But to count as hyperbolic it has to be larger in size than ε₂ in both, and no such range is 0.05 eV wide. Within that stretch it comes nearest at 1.41 eV, where ε is 3.7 + 28i along a, −3.4 + 26i along b and −2.2 + 23i along c.", "The remaining notes are on the crystal's structure and ground state.", "The crystal's relaxation moved far from the starting structure."]}, "run_times": {"this_property": ["r²SCAN single point with independent-particle optics (6 atoms, 1,120 k-points, 560-point k-mesh for the optics, 114 bands, k·p interpolation between the k-points, spin-polarised): 2.7 min on 4 vCPUs (AMD EPYC)."]}}